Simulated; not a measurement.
{"formula": "Cu2O3", "space_group": "Ia-3", "property": "phonon spectrum", "method": {"name": "harmonic phonons by finite displacements in r²SCAN", "program": "The DFT code for the forces and phonopy 4.13 for the interpolation, with our own scripts for the force constants and sums", "known_error": "In our tests on crystals that r²SCAN makes magnetic metals, the highest optical frequency at Γ, without any longitudinal shift, was typically 4% from the measured one and at worst 19% (12 crystals), but it gave a stable ferromagnet (hcp Co) a large imaginary mode in two programs."}, "notes": ["The force constants are from frozen waves at 5 distinct wavevectors, on a superlattice that is at least 15 Å across.", "Its magnetic state has less symmetry than its space group, as has any distortion that comes with it, which can split modes, and where it makes two kinds of one named point, the softer is listed.", "The electrons are smeared by 0.15 eV, which weakens any anomaly that comes from the Fermi surface.", "The sums over the modes are given whether or not the crystal survives to each temperature, and leave out anharmonicity, thermal expansion, the electrons' part and the spins' part.", "The k-points can move a metal's low modes far: in our tests a denser mesh raised one by half in one metal, and made a large imaginary one real in another.", "The spectrum is that of this magnetic state, and weak moments that the real metal lacks could hide an instability.", "An instability that the Fermi surface causes between the calculated wavevectors could be missed, as could a weak one to a uniform strain.", "The Debye temperature is that of a Debye spectrum with the same mean frequency, and can lie far from the usual one, which rests on the sound waves.", "The remaining notes are on the crystal's structure and ground state.", "Without a U, r²SCAN can turn an insulating oxide or halide with moments into a metal.", "r²SCAN can give a metal moments that are too large, or that the real one lacks, and can choose the wrong order."], "caution": "Some of these results are doubtful; see the notes after them.", "structure": {"cell": {"a": 9.205}, "sites": [["Cu", "8a", 0, 0, 0], ["Cu", "24d", 0.2848, 0, 0.25], ["O", "48e", 0.0842, 0.127, 0.6487]], "relaxed_in": "r²SCAN", "starting_structure": "a calculated one from the Alexandria database"}, "values": {"has_imaginary_modes": false, "highest_frequency_cm-1": 634, "optical_frequencies_at_gamma_cm-1": [95, 101, 102, 103, 104, 110, 130, 131, 136, 143, 144, 149, 149, 156, 163, 171, 172, 172, 177, 183, 187, 190, 191, 192, 193, 196, 197, 200, 201, 201, 203, 220, 223, 224, 225, 227, 229, 235, 236, 236, 241, 241, 242, 243, 247, 248, 249, 257, 261, 269, 283, 285, 304, 304, 304, 313, 316, 319, 321, 321, 322, 330, 345, 345, 349, 358, 364, 364, 368, 408, 408, 412, 435, 438, 439, 445, 448, 449, 477, 479, 479, 483, 484, 491, 493, 493, 494, 494, 496, 499, 503, 507, 522, 523, 524, 524, 534, 541, 547, 548, 548, 551, 553, 555, 556, 591, 595, 595, 605, 609, 610, 613, 613, 617, 622, 622, 625], "frequencies_at_zone_boundary_cm-1": {"N": [74, 74, 82, 82, 98, 98, 110, 110, 117, 117, 121, 121, 135, 135, 142, 142, 149, 149, 159, 159, 162, 162, 175, 175, 179, 179, 191, 191, 197, 197, 201, 201, 213, 213, 215, 215, 223, 223, 231, 231, 233, 233, 235, 235, 246, 246, 251, 251, 258, 258, 274, 274, 289, 289, 298, 298, 301, 301, 306, 306, 316, 316, 330, 330, 340, 340, 349, 349, 353, 353, 367, 367, 420, 420, 423, 423, 433, 433, 444, 444, 449, 449, 453, 453, 486, 486, 489, 489, 494, 494, 498, 498, 506, 506, 519, 519, 532, 532, 537, 537, 544, 544, 547, 547, 559, 559, 566, 566, 596, 596, 598, 598, 601, 601, 607, 607, 611, 611, 629, 629], "H": [76, 78, 105, 107, 108, 109, 111, 112, 114, 115, 118, 124, 135, 135, 138, 144, 147, 149, 152, 158, 160, 161, 162, 164, 168, 171, 174, 178, 181, 183, 187, 205, 207, 209, 210, 216, 223, 225, 227, 232, 234, 245, 248, 249, 254, 256, 258, 261, 267, 270, 272, 282, 282, 286, 293, 294, 295, 312, 318, 320, 322, 322, 324, 332, 332, 337, 339, 343, 351, 359, 361, 385, 412, 413, 414, 421, 422, 430, 442, 446, 446, 447, 449, 468, 471, 473, 473, 494, 495, 497, 506, 508, 511, 512, 516, 516, 516, 521, 538, 544, 546, 553, 560, 563, 564, 573, 573, 574, 593, 595, 596, 597, 597, 600, 601, 605, 607, 608, 608, 633]}, "dispersion_cm-1": {"(ζ, 0, 0)": {"ζ = 0": [0, 0, 0, 95, 101, 102, 103, 104, 110, 130, 131, 136, 143, 144, 149, 149, 156, "…", 613, 617, 622, 622, 625], "ζ = 1/2*": [58, 61, 87, 93, 99, 102, 107, 113, 114, 114, 122, 123, 135, 139, 146, "…", 609, 611, 616, 616, 632], "ζ = 1": [76, 79, 105, 107, 108, 109, 111, 112, 114, 115, 118, 124, 135, 135, 138, "…", 605, 607, 608, 608, 633]}, "(ζ, ζ, 0)": {"ζ = 0": [0, 0, 0, 95, 101, 102, 103, 104, 110, 130, 131, 136, 143, 144, 149, 149, 156, "…", 613, 617, 622, 622, 625], "ζ = 1/4*": [41, 43, 82, 96, 99, 100, 102, 107, 107, 119, 122, 130, 137, 140, 145, "…", 611, 613, 620, 623, 626], "ζ = 1/2": [76, 76, 83, 83, 101, 101, 105, 105, 110, 110, 129, 129, 137, 137, 140, 140, 153, 153, 156, 156, 164, 164, 174, 174, 180, 180, 186, 186, 198, 198, "…", 599, 599, 604, 604, 609, 609, 611, 611, 626, 626]}, "(ζ, ζ, ζ)": {"ζ = 0": [0, 0, 0, 95, 101, 102, 103, 104, 110, 130, 131, 136, 143, 144, 149, 149, 156, "…", 613, 617, 622, 622, 625], "ζ = 1/2*": [88, 88, 88, 88, 97, 97, 97, 97, 109, 109, 109, 109, 144, 144, 144, 144, 150, 150, 150, 150, 171, 171, 171, 171, 192, 192, 192, 192, 196, 196, 196, 196, 216, 216, 216, 216, 223, 223, 223, 223, 233, 233, 233, 233, 245, 245, 245, 245, 266, 266, 266, 266, 291, 291, 291, 291, 307, 307, 307, 307, "…", 546, 546, 546, 546, 557, 557, 557, 557, 599, 599, 599, 599, 603, 603, 603, 603, 621, 621, 621, 621], "ζ = 1": [76, 79, 105, 107, 108, 109, 111, 112, 114, 115, 118, 124, 135, 135, 138, "…", 605, 607, 608, 608, 633]}}, "density_of_states": {"bin_width_cm-1": 40, "percent_of_modes": [0, 1, 7, 8, 9, 11, 7, 8, 7, 2, 5, 5, 9, 8, 5, 7]}, "mean_frequency_cm-1": 341, "mean_frequency_by_element_cm-1": {"Cu": 237, "O": 410}, "debye_temperature_of_the_mean_frequency_K": 654, "widest_gap_cm-1": 23, "branch_groups": [{"branches": 72, "range_cm-1": [0, 385], "kinetic_energy_percent": {"Cu": 59, "O": 41}}, {"branches": 36, "range_cm-1": [408, 574], "kinetic_energy_percent": {"O": 88, "Cu": 12}}, {"branches": 12, "range_cm-1": [590, 634], "kinetic_energy_percent": {"O": 90}}], "zero_point_energy_meV_per_atom": 63.4, "vibrational_free_energy_meV_per_atom": {"50 K": 63, "100 K": 62, "200 K": 54, "298 K": 37, "600 K": -48, "1000 K": -218}, "vibrational_entropy_J_per_K_mol_atoms": {"50 K": 0.9, "100 K": 4.2, "200 K": 12.2, "298 K": 19.2, "600 K": 34.4, "1000 K": 46.6}, "isochoric_heat_capacity_J_per_K_mol_atoms": {"50 K": 2.4, "100 K": 7.7, "200 K": 15.5, "298 K": 19.5, "600 K": 23.3, "1000 K": 24.3}, "isochoric_specific_heat_at_298_K_J_per_g_K": 0.558, "mean_on_site_force_constant_N_per_m": {"Cu": 273, "O": 180}, "rms_displacement_along_one_axis_at_298_K_Å": {"Cu": 0.071, "O": 0.083}, "rms_displacement_along_one_axis_at_0_K_Å": {"Cu": 0.039, "O": 0.057}}, "ground_state": {"method": "r²SCAN", "program": "dft", "energy_above_hull_meV_per_atom": 92, "magnetic_order": "antiferromagnetic"}, "notes_on_the_results": {"notes": ["The zone's boundary is listed only where a wave doubles the cell. The softest mode there has 79% of its kinetic energy on Cu and 21% on O, and moves the atoms mostly across the wavevector. Cu moves furthest.", "It's calculated as a metal, without LO–TO splitting, so if the real crystal has a gap, the top of each band of modes may be too low.", "The forces are those of its calculated antiferromagnetic order at 0 K.", "The dispersion's lines are in the reciprocal axes of the conventional cell, and run from Γ up to the wave that doubles the primitive cell. A point with * is interpolated, which is least sure for the lowest branches, and can make a real mode imaginary. The moments make some equivalent directions unlike. Each line is only one of those, and its indices don't say which. Only the lowest and the highest modes are listed, and … stands for the rest.", "The remaining notes are on the crystal's structure and ground state.", "Another structure of this formula, one from the Materials Project in space group Fdd2, lies 19 meV per atom below the crystal.", "In its magnetic order, a distortion shifts atoms by up to 0.01 Å, which is averaged out in the structure that is given."]}, "run_times": {"this_property": ["r²SCAN single point, 143 runs (spin-polarised): from 1.7 min (40 atoms, 128 k-points) to 20 min (80 atoms, 64 k-points) on 16 vCPUs, summing to 17 h.", "phonopy, phonon spectrum and thermal properties from given force constants (40 atoms): 3 s on 4 vCPUs (AMD EPYC).", "phonopy, phonon density of states from given force constants (40 atoms): 2 s on 4 vCPUs (AMD EPYC).", "phonopy, phonon dispersion from given force constants (40 atoms): 1 s on 4 vCPUs (AMD EPYC).", "Together these used 270 vCPU-hours."]}}